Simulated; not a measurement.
{"formula": "RbLi2InCl6", "space_group": "R-3", "property": "effective masses", "method": {"name": "r²SCAN+rVV10 without spin–orbit coupling or phonons, as the bare bands' conductivity masses, averaged over each edge's carriers at 300 K", "program": "The DFT code and BoltzTraP2 26.3.1", "known_error": "In our tests against HSE06 with spin–orbit coupling, r²SCAN's mean masses were 8% off for the electrons of 12 semiconductors and 13% off for the holes of nine, which were mostly too light."}, "notes": ["A carrier's mass is the harmonic mean over directions.", "The distance to the next band is the least at one k-point, among the states within 0.1 eV of the edge.", "Values are capped at 50 mₑ. A heavier mass is only rough, and the interpolation's noise can make it far too light.", "Coordinates of k are in the reciprocal axes of the conventional cell.", "The remaining notes are on the crystal's structure and ground state.", "The gap of a halide in r²SCAN+rVV10 is typically 25 to 35% too narrow, by our tests."], "structure": {"cell": {"a": 6.374, "c": 23.213}, "sites": [["Rb", "3a", 0, 0, 0], ["Li", "6c", 0, 0, 0.1706], ["In", "3b", 0, 0, 0.5], ["Cl", "18f", 0.0017, 0.329, 0.4392]], "relaxed_in": "r²SCAN+rVV10", "starting_structure": "a calculated one from the Alexandria database"}, "values": {"electron_mass_mₑ": 0.98, "electron_masses_by_direction_mₑ": {"in the ab plane": 0.97, "along c": 1.0}, "electron_density_of_states_mass_mₑ": 0.89, "effective_density_of_conduction_states_at_300_K_per_cm3": 2.1e+19, "conduction_bottom_at": "Γ", "distance_to_the_next_conduction_band_eV": 2.11, "hole_mass_mₑ": 2.4, "hole_masses_by_direction_mₑ": {"in the ab plane": 1.6, "along c": "over 50"}, "hole_density_of_states_mass_mₑ": 14, "effective_density_of_valence_states_at_300_K_per_cm3": 1.3e+21, "valence_top_at": "near k = (0.24, −0.12, 0.3)", "distance_to_the_next_valence_band_eV": 0.0}, "ground_state": {"method": "r²SCAN+rVV10", "program": "dft", "energy_above_hull_meV_per_atom": 15, "magnetic_order": "none"}, "notes_on_the_results": {"notes": ["Holes, whose edge lies at a point near k = (0.24, −0.12, 0.3): 1.59 mₑ in the ab plane and over 500 along c, with a harmonic mean of 2.38. Their density-of-states mass, with all bands and valleys, is 13.9 mₑ. At the edge's own wavevector, the next band lies 0.18 eV lower. Among the states within 0.1 eV of the edge, that vertical distance falls to zero."]}, "run_times": {"this_property": ["r²SCAN+rVV10 single point with band energies, 2 runs (10 atoms, 36 k-points): 4 s (bands at 1 k-point) and 21 s (bands at 35 k-points) on 4 vCPUs.", "r²SCAN+rVV10 single point with band energies, 5 runs (10 atoms, 36 k-points): from 6 s (bands at 267 k-points) to 18 s (bands at 265 k-points) on 16 vCPUs, summing to 50 s.", "BoltzTraP2, band interpolation and Boltzmann transport (10 atoms, 8 bands, 798 irreducible k-points): 31 s on 4 vCPUs (AMD EPYC).", "Together these used 17 vCPU-minutes."]}}